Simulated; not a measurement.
{"formula": "Ta7Fe3B8", "space_group": "P6/mmm", "property": "relaxed structure and formation energy", "method": {"name": "r²SCAN", "program": "dft", "known_error": "On magnetic metals in our tests, it missed measured formation enthalpies by 0.08 eV per atom and volumes by 2% on average. Its competing phases and elements may have used any of our builds. Put on one zero, their energies agreed within 0.13 meV per atom in nine of ten, but about one magnetic run in fifty ended in another state."}, "notes": ["A learned potential took the relaxation's first steps, and DFT finished it. No distortion of lower symmetry was looked for, except any that an order of spins or orbitals brings, so the crystal may be unstable against one.", "The values with spin–orbit coupling rest on a further run, with no atom moved and the spins started along c. All the others leave it out.", "The hull is built from a list of measured and predicted phases of these elements, in the same method. Most of those were relaxed by a learned potential and then loosely by DFT, which in a few left the potential's cell as it was.", "In our tests the cohesive energies of 22 transition metals missed by 0.4 eV per atom on average, and a compound carries its elements' errors in proportion.", "The states at the Fermi level are averaged over about 0.1 eV.", "A label such as Ta1 counts that element's sites, in the structure's order.", "The formation energy is relative to bcc Ta, ferromagnetic bcc Fe and α-rhombohedral B.", "r²SCAN puts the magnetic metals Cr, Fe and Co too low in energy beside many of their compounds, so one that has been made can seem unstable, most of all where that element is among its competing phases. In our tests, the formation energies of CoSb, Co₂P, Zr₂Co, HfCo₂, FeGe, FeSi and Cr₃Si lay about 0.1 to 0.2 eV per atom above measured ones, but those of Pt's alloys with Cr or Fe (CrPt₃, FePt, FePt₃ and Fe₃Pt) lay about as far below.", "r²SCAN can give a metal moments that are too large, or that the real one lacks, and can choose the wrong order."], "caution": "Some of these results are doubtful; see the notes after them.", "structure": {"cell": {"a": 8.312, "c": 3.272}, "sites": [["Ta", "1a", 0, 0, 0], ["Ta", "6l", 0.2121, 0.4242, 0], ["Fe", "3g", 0.5, 0, 0.5], ["B", "2d", "1/3", "2/3", 0.5], ["B", "6k", 0.2185, 0, 0.5]], "relaxed_in": "r²SCAN", "before_relaxation": {"source": "a calculated one from the Open Quantum Materials Database", "space_group": "P6/mmm", "cell": {"a": 8.304, "c": 3.301}, "sites": [["Ta", "1a", 0, 0, 0], ["Ta", "6l", 0.2124, 0.4248, 0], ["Fe", "3g", 0.5, 0, 0.5], ["B", "2d", "1/3", "2/3", 0.5], ["B", "6k", 0.2195, 0, 0.5]]}}, "values": {"formation_energy_eV_per_atom": -0.739, "energy_above_hull_meV_per_atom": 0, "cohesive_energy_eV_per_atom": 7.36, "band_gap_eV": 0.0, "states_at_fermi_level_per_eV_per_atom": 0.23, "unenhanced_sommerfeld_coefficient_mJ_per_K2_per_mol_of_atoms": 0.54, "density_g_per_cm3": 12.9, "volume_Å3_per_atom": 10.88, "magnetic_order": "ferrimagnetic", "kind_of_order_is_decided_in_this_method": false, "net_moment_μB_per_formula_unit": 2.01, "formation_energy_with_spin_orbit_eV_per_atom": -0.739, "band_gap_with_spin_orbit_eV": 0.0, "states_at_fermi_level_with_spin_orbit_per_eV_per_atom": 0.24, "dimensions_of_bonding": 3, "is_polar": false, "nearest_neighbours_Å": {"B–B": 1.82, "Fe–B": 2.34, "Ta–B": 2.39}, "neighbours": {"Ta1": "12 B at 2.44 Å and 8 Ta (6 at 3.05 and 2 at 3.27 Å)", "Ta2": "6 B at 2.39 Å, 4 Fe at 2.70 Å and 7 Ta (2 at 3.02, 3 at 3.05 and 2 at 3.27 Å)", "Fe": "4 B (2 at 2.34 and 2 at 2.40 Å) and 8 Ta at 2.70 Å", "B1": "6 Ta at 2.39 Å and 3 Fe at 2.40 Å", "B2": "2 B at 1.82 Å (120° apart), 1 Fe at 2.34 Å and 6 Ta (4 at 2.39 and 2 at 2.44 Å)"}, "shortest_distances_of_other_pairs_Å": {"Fe–Fe": 3.27}, "lowest_mixture_of_other_formulas": [{"formula": "TaB", "space_group": "Cmcm", "share_of_atoms": 0.556, "formation_energy_eV_per_atom": -0.884, "structure_is_from": "the Materials Project"}, {"formula": "Ta2FeB2", "space_group": "P4/mbm", "share_of_atoms": 0.278, "formation_energy_eV_per_atom": -0.717}, {"formula": "Fe2B", "space_group": "I4/mcm", "share_of_atoms": 0.167, "formation_energy_eV_per_atom": -0.243, "structure_is_from": "the Materials Project"}], "energy_above_that_mixture_meV_per_atom": -8}, "measured": ["Measured: band gap 0 eV (metallic, no gap).", "Measured: volume 10.86 Å³/atom (295 K, diffraction)."], "notes_on_the_results": {"notes": ["No other structure of this formula was found to lie lower.", "The magnetic order is undecided, since most of the net moment is that of Fe spins, alone or in chains or layers, on which the other spins' couplings largely cancel, and no order was obtained that differs only in that these alternate.", "A non-collinear magnetic order, of which none was calculated, is likely to be lower.", "Its electrons could fill whole bands, but these overlap the next by at least 1.51 eV."]}, "run_times": {"relaxation_and_ground_state": ["The learned potential PET-OMat, first guess at the structure, which DFT may not use (18 atoms): 11 s on 4 vCPUs (AMD EPYC).", "r²SCAN single point, 2 runs (18 atoms): 10 s (300 k-points, light settings) and 11 s (63 k-points, spin-polarised) on 4 vCPUs (AMD EPYC).", "r²SCAN single point, 13 runs (spin-polarised): from 6 s (18 atoms, 300 k-points, light settings) to 61 s (36 atoms, 216 k-points, light settings) on 16 vCPUs (AMD EPYC), summing to 3.8 min.", "r²SCAN relaxation, 2 runs (18 atoms, spin-polarised): 17 s (275 k-points, 6 steps) and 35 s (300 k-points, 5 steps) on 16 vCPUs (AMD EPYC).", "r²SCAN single point with band energies (18 atoms, 468 k-points, bands at 206 k-points, spin-polarised): 26 s on 16 vCPUs (AMD EPYC).", "r²SCAN single point with density of states (18 atoms, 108 k-points, 864-point k-mesh for the density of states, spin-polarised): 15 s on 16 vCPUs (AMD EPYC).", "r²SCAN+SOC single point with density of states (18 atoms, 108 k-points, 864-point k-mesh for the density of states): 64 s on 16 vCPUs (AMD EPYC).", "Together these used 1.8 vCPU-hours."]}}